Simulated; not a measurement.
{"formula": "BaMgS2", "space_group": "Pnma", "property": "refractive index and optical absorption", "method": {"name": "r²SCAN+rVV10 by independent particles, moved to HSE06's gap, without excitons, local fields, phonons or spin–orbit coupling", "program": "dft", "known_error": "In our tests on 54 crystals with direct gaps over 1.2 eV, it missed the refractive index measured below the gap by 3% on average, while Abbe numbers were about a quarter too high, and absorption near the edge was often only half the measured."}, "notes": ["The onsets share the error of HSE06's gap. In our tests on 150 semiconductors to which it gave 1 to 4 eV, HSE06 missed the measured gap by 0.3 eV on average, and was up to about 1 eV too narrow in ionic ones.", "The remaining notes are on the crystal's structure and ground state.", "The gap in r²SCAN+rVV10 is typically 20 to 30% too narrow, by our tests."], "structure": {"cell": {"a": 7.192, "b": 4.126, "c": 14.019}, "sites": [["Ba", "4c", 0.1885, 0.25, 0.1308], ["Mg", "4c", 0.2917, 0.25, 0.8666], ["S", "4c", 0.0515, 0.25, 0.7421], ["S", "4c", 0.2543, 0.25, 0.4584]], "relaxed_in": "r²SCAN+rVV10", "starting_structure": "a calculated one from the Open Quantum Materials Database"}, "values": {"refractive_index_at_long_wavelengths": 2.1, "electronic_permittivity": 4.41, "refractive_index_at_589_nm": 2.17, "refractive_index_at_589_nm_by_polarisation": {"along a": 2.16, "along b": 2.18, "along c": 2.18}, "birefringence_at_long_wavelengths": 0.026, "birefringence_at_589_nm": 0.027, "abbe_number": 21, "onset_of_direct_absorption_at_1_per_μm_eV": 4.1, "onset_above_band_gap_eV": 0.77, "onset_of_direct_absorption_at_10_per_μm_eV": 4.86, "direct_absorption_at_589_nm_per_μm": 0, "efficiency_of_an_ideal_solar_cell_0.5_μm_thick_by_direct_absorption_percent": 0.2}, "ground_state": {"method": "r²SCAN+rVV10", "program": "dft", "energy_above_hull_meV_per_atom": 19, "magnetic_order": "none"}, "notes_on_the_results": {"notes": ["Every transition is moved up by 0.59 eV, which makes the least direct gap 3.32 eV, as in HSE06. That is also its band gap.", "The transition across r²SCAN+rVV10's least direct gap, at Γ, is forbidden or nearly so: its Kane energy 2|p|²/m is under 0.01 eV. The first transition at that point whose mean Kane energy is 1 eV or more lies 0.94 eV higher.", "Direct absorption that is under 1 per μm, but can still matter in a thick piece, begins at the least direct gap of 3.32 eV.", "Some polarisation reaches 1 per μm at 4.07 eV, and at 4.28 eV all of them do, a spread of 0.21 eV. By axis, it is first reached at 4.11 eV along a, 4.07 eV along b and 4.28 eV along c.", "Up to 10 eV, the mean ε₂, smoothed by 0.1 eV, has a peak of 8.5 at 7.2 eV."]}, "run_times": {"this_property": ["HSE06 single point with band energies (16 atoms, 30 k-points, bands at 4 k-points): 23 s on 16 vCPUs (AMD EPYC).", "r²SCAN+rVV10 single point with independent-particle optics (16 atoms, 48 k-points, 24-point k-mesh for the optics, 160 bands, k·p interpolation between the k-points): 2.1 min on 4 vCPUs (AMD EPYC).", "r²SCAN+rVV10 single point with independent-particle optics (16 atoms, 48 k-points, 1 k-point for the optics, 53 empty bands): 37 s on 4 vCPUs (AMD EPYC).", "Together these used 17 vCPU-minutes."]}}